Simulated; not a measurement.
{"formula": "CrBr3", "space_group": "R-3", "property": "the electronic and static permittivities, Born charges and optical vibrations at Γ", "method": {"name": "the dielectric response, starting from the crystal as relaxed in RPBE", "program": "our DFT code", "run_in": "RPBE", "as_run": ["Our DFT code calculated the response to a field and the vibrations at Γ by perturbation theory in RPBE, for the relaxed crystal, in its magnetic order."], "by_quantity": ["birefringence: RPBE, of the electrons alone, at long wavelengths; in size", "refractive index: RPBE, of the electrons alone, at long wavelengths"], "in_general": "Perturbation theory gives the electronic permittivity and, except in most magnets, the Born charges. Where it can't take the ground state's functional, another stands in. Harmonic vibrations give the ions' part. Against measurements, r²SCAN's electronic permittivity was typically 5% off (HSE06's 2%), at worst 31% high or 66% low, and the top frequency 3%. Across 120 crystals, r²SCAN's static permittivity was typically 4% off below 20, and 21% above. Our DFT code gives the electrons' response and force constants. A repeat uses VASP. Our own scripts take slopes where runs give only forces or Berry phases, impose symmetry and sum rules, find the modes, and apply Gonze and Lee's formulas.", "caveats": ["In our tests r²SCAN's ε∞ was 7% above measurement in GaAs, but 29% in Cu₂O, whose band edge has d states.", "It is sometimes given in P3, a subgroup of this structure's R-3."]}, "notes": ["Our DFT code calculated the response to a field and the vibrations at Γ by perturbation theory in RPBE, for the relaxed crystal, in its magnetic order."], "caution": "Some of these results are doubtful; see the notes after them.", "structure": {"cell": {"a": 6.581, "c": 23.311}, "sites": [["Cr", "6c", 0, 0, 0.1667], ["Br", "18f", -0.0305, 0.3029, 0.1045]], "relaxed_in": "RPBE", "starting_structure": "a measured one from the Crystallography Open Database"}, "values": {"electronic_permittivity": 3.86, "static_permittivity": 5.0, "refractive_index": 1.964, "birefringence": 0.577, "lowest_optical_vibration_at_Γ_in_cm⁻¹": 62, "highest_vibration_at_Γ_without_the_longitudinal_shift_in_cm⁻¹": 279, "highest_vibration_at_Γ_with_the_longitudinal_shift_in_cm⁻¹": 283}, "notes_on_the_results": {"notes": ["Electronic permittivity ε∞, with the ions held: 4.57 in the plane of a and b and 2.43 along c, with a mean of 3.86. Well below the gap and above the vibrations, the mean gives a refractive index of 1.964, and the birefringence is 0.577, with the lower index for a field along c. In RPBE, whose gaps are usually too narrow, the least direct gap is only 1.48 eV, so the index and the figures that follow from it may be too large. In our tests r²SCAN's ε∞ was 7% above measurement in GaAs, but 29% in Cu₂O, whose band edge has d states.", "Born charges in e, as means over directions: Cr +2.22 (principal values +0.83, +2.91 and +2.91), Br −0.74 (principal values −1.59, −0.60 and −0.03).", "Static permittivity, with the ions free and the cell held: 6.16 in the plane of a and b and 2.53 along c, with a mean of 4.95. Of the 1.10 that the ions add to the mean, 0.95 comes from the vibration at 221 cm⁻¹ (kinetic energy 79% Cr and 21% Br) and 0.11 from that at 137 cm⁻¹ (100% Br). The polar vibrations' mean frequency, weighted by what each adds and taken over inverse squares, is 206 cm⁻¹. That leaves out those under 137 cm⁻¹, which together add only 0.01.", "Optical vibrations at Γ, without the longitudinal shift, in cm⁻¹: 62 (×2), 69*, 87, 95* (×2), 111, 126 (×2), 137* (×2), 137 (×2), 161*, 163, 204, 221* (×2), 245 (×2), 279*. Those marked * are infrared-active. The lowest one's kinetic energy is 100% Br, and the highest one's 80% Cr and 20% Br. With the field that a long polar wave brings, the highest frequency in any direction is 283 cm⁻¹."], "on_the_method": {"caveats": ["In RPBE, whose gaps are usually too narrow, the least direct gap is only 1.48 eV, so the index and the figures that follow from it may be too large.", "Its layers, chains or molecules are all but unbound in this functional, so its volume probably depends on where the relaxation stopped."]}}, "run_times": {"this_calculation": ["Our DFT code, RPBE DFPT Γ-point phonons, permittivity and Born charges with their ground state (8 atoms, 81 k-points, spin-polarised): 1.9 min on 16 vCPUs (Intel Xeon)."]}}